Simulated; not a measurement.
{"formula": "C12H8Br2N2O2Ru", "space_group": "Pc", "property": "orbital make-up of the electronic states", "method": {"name": "r²SCAN+rVV10, with Löwdin's projections of the states", "program": "our DFT code", "known_error": "In our tests on 61 crystals, our DFT code and VASP agreed within 0.05 eV on a centre and 1 point on a share nine times in ten, but another choice of orbitals often changes a share by 10 to 60% of itself, and typically moves a centre by 0.1 eV, or by 0.3 for an early metal's d and 0.7 for a metal's p."}, "notes": ["Our DFT code projects the states on free atoms' orbitals, made orthogonal by Löwdin's method, and our own script averages over energy, so counts and shares are approximate.", "A shell's centre is the mean energy of the middle 80% of its filled states, over all its element's atoms, and its marks are the means around their 10% and 90% points. Its count includes its share of the bonds, so a formally empty shell has one too.", "What a shell has below the lowest energy that is counted, as in the 2s bands of N, O and F, is left out, so its count can be short.", "Energies are from the valence-band top, and states are counted down to −12 eV. A shell may have gaps between its marks, so its centre is a mean and needn't be a level. Weight in a distant band can pull a mark far out, and the centre too.", "The shares of the highest filled and the lowest empty state are means over any states that are degenerate with them. Those within 0.3 eV can differ, since a flatter band nearby can outweigh that state.", "The rest of the states lies in shells that aren't named, such as most elements' outer s, or in no orbital, as between the atoms. Most metals' empty p shells aren't projected on, so their neighbours' counts and shares take in part of that weight.", "These states are calculated without spin–orbit coupling, which would split Br 4p.", "The remaining notes are on the crystal's structure and ground state.", "In a crystal of molecules, the gap in r²SCAN+rVV10 was typically 35 to 45% narrower than by G₀W₀ in our tests."], "structure": {"cell": {"a": 8.26, "b": 6.865, "c": 13.265, "beta": 113.8}, "sites": [["N", "2a", 0, 0.0612, 0], ["N", "2a", 0.0081, 0.3945, 0.9012], ["H", "2a", 0.1348, 0.1673, 0.6011], ["H", "2a", 0.1542, 0.3859, 0.3707], ["H", "2a", 0.5572, 0.1115, 0.875], ["H", "2a", 0.5633, 0.3712, 0.8038], ["H", "2a", 0.5689, 0.1948, 0.472], ["H", "2a", 0.5904, 0.3198, 0.2213], ["H", "2a", 0.8677, 0.3392, 0.5901], ["H", "2a", 0.8964, 0.1951, 0.2527], ["Ru", "2a", 0.2239, 0.221, 0.0055], ["C", "2a", 0.0057, 0.1071, 0.5524], ["C", "2a", 0.0222, 0.4374, 0.3544], ["C", "2a", 0.3913, 0.0473, 0.0971], ["C", "2a", 0.405, 0.375, 1.0004], ["C", "2a", 0.6843, 0.0498, 0.9264], ["C", "2a", 0.6933, 0.4259, 0.8178], ["C", "2a", 0.6909, 0.1235, 0.4813], ["C", "2a", 0.7091, 0.3997, 0.2702], ["C", "2a", 0.8409, 0.1406, 0.9374], ["C", "2a", 0.8452, 0.3247, 0.8832], ["C", "2a", 0.8543, 0.2034, 0.5458], ["C", "2a", 0.8758, 0.3305, 0.2877], ["O", "2a", 0.4928, 0.0625, 0.653], ["O", "2a", 0.5182, 0.4684, 0.9972], ["Br", "2a", 0.2056, 0.0388, 0.8348], ["Br", "2a", 0.2145, 0.4174, 0.1657]], "relaxed_in": "r²SCAN+rVV10", "starting_structure": "a measured one from the Crystallography Open Database"}, "values": {"filled_shells": {"N 2p": {"electrons_per_atom": 3.4, "centre_eV": -5.25, "lower_mark_eV": -9.6, "upper_mark_eV": -2.5}, "H 1s": {"electrons_per_atom": 0.7, "centre_eV": -6.23, "lower_mark_eV": -9.7, "upper_mark_eV": -3.7}, "Ru 4d": {"electrons_per_atom": 6.8, "centre_eV": -2.72, "lower_mark_eV": -7.4, "upper_mark_eV": -0.2}, "C 2p": {"electrons_per_atom": 2.5, "centre_eV": -5.46, "lower_mark_eV": -9.1, "upper_mark_eV": -2.1}, "O 2p": {"electrons_per_atom": 4.4, "centre_eV": -6.66, "lower_mark_eV": -9.4, "upper_mark_eV": -3.6}, "Br 4p": {"electrons_per_atom": 5.5, "centre_eV": -1.45, "lower_mark_eV": -3.3, "upper_mark_eV": -0.2}}, "shares_within_0.3_eV_of_the_valence_band_top_percent": {"Br 4p": 60, "Ru 4d": 32, "C 2p": 4, "O 2p": 2, "the rest": 1}, "shares_within_0.3_eV_of_the_conduction_band_bottom_percent": {"C 2p": 70, "N 2p": 23, "Br 4p": 2, "O 2p": 1, "the rest": 3}, "shares_of_the_highest_filled_state_percent": {"Br 4p": 62, "Ru 4d": 29, "C 2p": 6, "O 2p": 2, "the rest": 1}, "shares_of_the_lowest_empty_state_percent": {"C 2p": 66, "N 2p": 26, "O 2p": 2, "Br 4p": 2, "Ru 4d": 1, "the rest": 3}}, "ground_state": {"method": "r²SCAN+rVV10", "program": "our DFT code", "energy_above_hull_meV_per_atom": 202, "magnetic_order": "none"}, "run_times": {"this_property": ["Our DFT code, r²SCAN+rVV10 single point with density of states (54 atoms, 36 k-points, 280-point k-mesh for the density of states): 2.5 min on 16 vCPUs (AMD EPYC)."]}}